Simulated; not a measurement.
{"formula": "Y3Ag4InS8", "space_group": "R-3m", "property": "relaxed structure and formation energy", "method": {"name": "r²SCAN+rVV10", "program": "dft", "known_error": "On compounds with a large volume per atom in our tests, it missed measured formation enthalpies by 0.06 eV per atom and volumes by 1.7% on average. Its competing phases and elements may have used any of our builds. Put on one zero, their energies agreed within 0.13 meV per atom in nine of ten, but about one magnetic run in fifty ended in another state."}, "notes": ["The hull is built from a list of measured and predicted phases of these elements, in the same method. Most of those were relaxed by a learned potential and then loosely by DFT, which in a few left the potential's cell as it was.", "In our tests the cohesive energies of 22 transition metals missed by 0.4 eV per atom on average, and a compound carries its elements' errors in proportion.", "A label such as Ag1 counts that element's sites, in the structure's order.", "Our list of phases has no other structure of this formula, so none was compared.", "r²SCAN+rVV10 puts Cu's and Ag's filled d levels too high, so such a compound's gap is typically 0.6 to 1.1 eV too narrow, and can close."], "caution": "Some of these results are doubtful; see the notes after them.", "structure": {"cell": {"a": 7.877, "c": 18.574}, "sites": [["Ag", "3a", 0, 0, 0], ["Ag", "9e", 0.5, 0, 0], ["Y", "9d", 0.5, 0, 0.5], ["In", "3b", 0, 0, 0.5], ["S", "6c", 0, 0, 0.2466], ["S", "18h", 0.1629, 0.8371, 0.5807]], "relaxed_in": "r²SCAN+rVV10", "before_relaxation": {"source": "a calculated one from the Alexandria database", "space_group": "C2/m", "cell": {"a": 14.078, "b": 8.096, "c": 8.976, "beta": 122.94}, "sites": [["Ag", "2a", 0, 0, 0], ["Ag", "2b", 0, 0.5, 0], ["Ag", "4e", 0.25, 0.25, 0], ["Y", "2c", 0, 0, 0.5], ["Y", "4f", 0.25, 0.25, 0.5], ["In", "2d", 0, 0.5, 0.5], ["S", "4i", 0.1013, 0, 0.3127], ["S", "4i", 0.4025, 0, 0.6868], ["S", "8j", 0.1461, 0.257, 0.6865]]}}, "values": {"formation_energy_eV_per_atom": -1.274, "energy_above_hull_meV_per_atom": 43, "cohesive_energy_eV_per_atom": 4.58, "band_gap_eV": 0.12, "density_g_per_cm3": 5.34, "volume_Å3_per_atom": 20.79, "magnetic_order": "none", "dimensions_of_bonding": 3, "is_polar": false, "nearest_neighbours_Å": {"In–S": 2.68, "Y–S": 2.72, "Ag–S": 2.76}, "neighbours": {"Ag1": "6 S at 2.82 Å [AgS₆ octahedron]", "Ag2": "6 S (4 at 2.76 and 2 at 2.79 Å) [AgS₆ octahedron]", "Y": "6 S (2 at 2.72 and 4 at 2.75 Å) [YS₆ octahedron, angles 86 to 94°]", "In": "6 S at 2.68 Å [InS₆ octahedron]", "S1": "3 Y at 2.72 Å and 3 Ag at 2.79 Å", "S2": "1 In at 2.68 Å, 2 Y at 2.75 Å and 3 Ag (2 at 2.76 and 1 at 2.82 Å)"}, "shortest_distances_of_other_pairs_Å": {"Ag–Y": 3.84, "Ag–In": 3.84, "Ag–Ag": 3.94, "Y–Y": 3.94, "Y–In": 3.94}, "lowest_mixture_of_other_formulas": [{"formula": "YAgS2", "space_group": "P-42_1m", "share_of_atoms": 0.75, "formation_energy_eV_per_atom": -1.57, "structure_is_by_analogy": true}, {"formula": "AgInS2", "space_group": "I-42d", "share_of_atoms": 0.25, "formation_energy_eV_per_atom": -0.554, "structure_is_from": "the Materials Project"}], "energy_above_that_mixture_meV_per_atom": 43}, "notes_on_the_results": {"notes": ["DFT reaches this structure both by itself and after a learned potential has taken the relaxation's first steps. No distortion of lower symmetry was looked for, except any that an order of spins or orbitals brings, so the crystal may be unstable against one.", "The crystal's relaxation began in space group C2/m with 16 atoms in the primitive cell, and ended within 0.03 Å of the higher symmetry of space group R-3m.", "Through its 6 S, Ag1 shares edges with 6 Ag and 6 Y, and corners with 6 In. Through its 6 S, Ag2 shares edges with 6 Ag, 4 Y and 2 In, and corners with 6 Y. Through its 6 S, Y shares edges with 6 Ag, 4 Y and 2 In, and corners with 6 Ag. Through its 6 S, In shares edges with 6 Ag and 6 Y, and corners with 6 Ag.", "The formation energy is relative to fcc Ag, hcp Y (ferromagnetic in r²SCAN+rVV10, unlike the real metal; the moments lower that metal by about 40 meV per Y atom), fcc In and orthorhombic S₈.", "No moments survive from a start with parallel spins.", "Whether the band gap is direct is left open, since the calculated cell is nearly 4 copies of a smaller one, whose bands it folds together."]}, "run_times": {"relaxation_and_ground_state": ["The learned potential PET-MAD, first guess at the structure, which DFT may not use (16 atoms): 13 s on 4 vCPUs (Intel Xeon).", "r²SCAN+rVV10 single point, 2 runs (16 atoms): 15 s (48 k-points, light settings) and 17 s (3×3×3 k-mesh, spin-polarised) on 4 vCPUs (AMD EPYC).", "r²SCAN+rVV10 single point, 5 runs (16 atoms): from 9 s to 13 s (both of those: 128 k-points) on 16 vCPUs (AMD EPYC), summing to 53 s.", "r²SCAN+rVV10 relaxation, 5 runs (16 atoms): from 8 s (3×3×3 k-mesh, 2 steps) to 36 s (60 k-points, 10 steps) on 16 vCPUs (AMD EPYC), summing to 1.7 min.", "r²SCAN+rVV10 single point with band energies, 3 runs (16 atoms, 4×4×4 k-mesh): from 5 s (bands at 5 k-points) to 18 s (bands at 135 k-points) on 16 vCPUs (AMD EPYC), summing to 36 s.", "Together these used 54 vCPU-minutes."]}}